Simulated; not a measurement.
{"formula": "LiPr4Ge4", "space_group": "Pnma", "property": "orbital make-up of the electronic states", "method": {"name": "r²SCAN, with Löwdin's projections of the states", "program": "our DFT code", "known_error": "In our tests on 61 crystals, our DFT code and VASP agreed within 0.05 eV on a centre and 1 point on a share nine times in ten, but another choice of orbitals often changes a share by 10 to 60% of itself, and typically moves a centre by 0.1 eV, or by 0.3 for an early metal's d and 0.7 for a metal's p."}, "notes": ["Our DFT code projects the states on free atoms' orbitals, made orthogonal by Löwdin's method, and our own script averages over energy, so counts and shares are approximate.", "A shell's centre is the mean energy of the middle 80% of its filled states, over all its element's atoms, and its marks are the means around their 10% and 90% points. Its count includes its share of the bonds, so a formally empty shell has one too.", "Energies are from the Fermi level, and states are counted down to −17 eV. A shell may have gaps between its marks, so its centre is a mean and needn't be a level. Weight in a distant band can pull a mark far out, and the centre too.", "Densities of states are of both spins, and are converged to about 5%, except beside narrow peaks and in dips. Those at the Fermi level are averaged over about 0.1 eV, so beside a steep edge they take in its tail.", "The rest of the states lies in shells that aren't named, such as most elements' outer s, or in no orbital, as between the atoms. Most metals' empty p shells aren't projected on, so their neighbours' counts and shares take in part of that weight.", "The d shell of Pr is wide enough to take in part of the neighbours' states, so its weight in the filled states and at the Fermi level can be too high.", "The remaining notes are on the crystal's structure and ground state.", "Pr is calculated as trivalent, with its 4f electrons held in the core, so their moment and levels are left out. Its PAW file is pslibrary's, regenerated with an added f projector that was set by agreement with VASP."], "structure": {"cell": {"a": 7.509, "b": 15.356, "c": 8.052}, "sites": [["Li", "4c", 0.1601, 0.25, 0.0334], ["Pr", "8d", 0.0285, 0.6025, 0.6903], ["Pr", "8d", 0.1765, 0.6278, 0.1802], ["Ge", "4c", 0.0148, 0.25, 0.5797], ["Ge", "4c", 0.2672, 0.25, 0.3702], ["Ge", "8d", 0.1548, 0.0361, 0.9689]], "relaxed_in": "r²SCAN", "starting_structure": "a calculated one from the Materials Project"}, "values": {"filled_shells": {"Pr 5d": {"electrons_per_atom": 2.1, "centre_eV": -2.02, "lower_mark_eV": -6.5, "upper_mark_eV": -0.5}, "Ge 4s": {"electrons_per_atom": 1.4, "centre_eV": -8.19, "lower_mark_eV": -9.6, "upper_mark_eV": -6.2}, "Ge 4p": {"electrons_per_atom": 3.0, "centre_eV": -2.04, "lower_mark_eV": -4.0, "upper_mark_eV": -1.0}}, "states_at_the_fermi_level_per_eV_per_atom": 0.42, "mean_states_per_eV_per_atom_in_ranges_from_the_fermi_level": {"−1.5 to 0 eV": 0.55, "−0.3 to 0 eV": 0.35, "0 to 0.3 eV": 0.44, "0 to 1.5 eV": 0.52}, "shares_at_the_fermi_level_percent": {"Pr 5d": 79, "Ge 4p": 15, "Ge 4s": 1, "the rest": 6}, "states_at_the_fermi_level_per_eV_per_atom_of_its_element": {"Pr 5d": 0.74, "Ge 4s": 0.006, "Ge 4p": 0.14}}, "ground_state": {"method": "r²SCAN", "program": "our DFT code", "energy_above_hull_meV_per_atom": 0, "magnetic_order_without_4f_moments": "none"}, "notes_on_the_results": {"notes": ["Within 1.5 eV of the Fermi level the density of states, per eV and atom and averaged over about 0.1 eV, is highest (1.10) at −1.10 eV. It stays above half of that from −2.68 to −0.78 eV, which reaches beyond those 1.5 eV. Within 1.5 eV of the Fermi level it is lowest (0.054) at −0.40 eV."]}, "run_times": {"this_property": ["Our DFT code, r²SCAN single point with density of states (36 atoms, 75 k-points, 360-point k-mesh for the density of states): 9.1 min on 16 vCPUs (Intel Xeon)."]}}